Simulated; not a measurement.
{"formula": "Ra2CrPuO6", "space_group": "Fm-3m", "property": "refractive index and optical absorption", "method": {"name": "r²SCAN+U by independent particles, moved to HSE06's gap, without excitons, local fields, phonons or spin–orbit coupling", "program": "dft", "known_error": "We have no test on magnets, and in our tests on 54 other crystals with direct gaps over 1.2 eV, it missed the refractive index measured below the gap by 3% on average."}, "notes": ["Spin–orbit coupling, which is left out, splits a partly filled f shell, and may change the gap and this spectrum markedly.", "The onsets share the error of HSE06's gap. We have no test on such magnets, and in our tests on four magnetic dioxides of actinides HSE06 missed the measured gap by 0.3 eV on average.", "The remaining notes are on the crystal's structure and ground state.", "Nearly all the compounds of Ra from which the hull is built are copies of like elements' compounds, so a missing competing phase is likelier than usual.", "A partly filled 5f shell has several states in r²SCAN, and a calculation can end in one that is up to 0.1 eV per atom above the lowest, with another gap and another ranking of the magnetic orders.", "r²SCAN puts the filled 5f levels of plutonium too high and the empty ones too low, so the real gap may be much wider than r²SCAN's, as it was by 1.5 to 2 eV in our tests of three dioxides.", "r²SCAN+U can choose the wrong magnetic order, or give one to a crystal that really has none."], "caution": "Some of these results are doubtful; see the notes after them.", "values": {"refractive_index_at_long_wavelengths": 2.2, "electronic_permittivity": 4.84, "refractive_index_at_589_nm": 2.28, "abbe_number": null, "onset_of_direct_absorption_at_1_per_μm_eV": 3.08, "onset_above_band_gap_eV": 0.62, "onset_of_direct_absorption_at_10_per_μm_eV": 3.67, "direct_absorption_at_589_nm_per_μm": 0, "efficiency_of_an_ideal_solar_cell_0.5_μm_thick_by_direct_absorption_percent": 2.6}, "structure": {"cell": {"a": 8.385}, "sites": [["Ra", "8c", 0.25, 0.25, 0.25], ["Cr", "4a", 0, 0, 0], ["Pu", "4b", 0.5, 0.5, 0.5], ["O", "24e", 0.2437, 0, 0]], "relaxed_in": "r²SCAN+U (U = 1 eV on Cr)", "starting_structure": "a guess, made by putting other elements into another crystal's structure, with its cell estimated from like compounds, by learned potentials and a fit to DFT's volumes"}, "ground_state": {"method": "r²SCAN+U", "program": "dft", "energy_above_hull_meV_per_atom": 3, "magnetic_order": "ferrimagnetic"}, "notes_on_the_results": {"notes": ["Every transition is moved up by 1.62 eV, which makes the least direct gap 2.66 eV, as in HSE06. The band gap in HSE06 is 2.46 eV, and without a phonon or the flip of a spin nothing is absorbed between the two.", "The transition across r²SCAN+U's least direct gap, at L, is forbidden or nearly so: its Kane energy 2|p|²/m is under 0.01 eV. No transition at that point up to 3.0 eV higher has a mean Kane energy of 1 eV.", "Direct absorption that is under 1 per μm, but can still matter in a thick piece, begins at the least direct gap of 2.66 eV.", "Up to 10 eV, the mean ε₂, smoothed by 0.1 eV, has 6 peaks, of which the lowest in energy and the most prominent are 1.2 at 3.7 eV, 4.5 at 5.8 eV, 4.3 at 7.1 eV and 4.7 at 7.8 eV.", "The index rises by 0.0672 from 656 to 486 nm, for an Abbe number of 19.0, which doesn't count, since the crystal absorbs at or near those wavelengths.", "Sunlight (AM1.5G) offers 6.7 mA/cm² above the band gap of 2.46 eV, of which a film 500 nm thick on a mirror, with no reflection at its front, absorbs 1.3 by direct transitions. With only the radiative loss of a perfect absorber with that gap, a film's efficiency would be 2.6%. That is as uncertain as the absorption near the edge.", "The shift exceeds the gap that it corrects, so the strength of the absorption near the edge is uncertain. Where that absorption is strong, the index is uncertain too, even at long wavelengths. In a magnet one shift for all transitions is crude, and those within an ion's own shell, which colour many such crystals, are missing. With Pu, spin–orbit coupling could lower the edge by anything from almost nothing to about 1.2 eV, and no value from this spectrum is corrected for that. If p, d or f levels of Pu form a band edge, spin–orbit coupling mixes them, which can brighten a weak or forbidden transition, though not one that parity forbids. r²SCAN+U misplaces the f levels of Pu, so the transitions from or to them are unreliable.", "The remaining notes are on the crystal's structure and ground state.", "The ground state's moments on plutonium are the spins alone, without the orbital moments that spin–orbit coupling brings. The real moments on plutonium, and their order, may be quite different, or they may vanish."]}, "run_times": {"this_property": ["HSE06 single point, 2 runs (10 atoms, 4×4×4 k-mesh, spin-polarised): 42 to 57 s each on 16 vCPUs (Intel Xeon).", "PBEsol+U single point, 6 runs (10 atoms, 16 k-points, spin-polarised): 4 to 15 s each on 4 vCPUs, summing to 48 s.", "PBEsol+U search for the lowest filling of the orbitals (10 atoms, 16 k-points, spin-polarised, light settings): 50 s on 4 vCPUs (Intel Xeon).", "r²SCAN+U single point with independent-particle optics, 2 runs (10 atoms, 7×7×7 k-mesh, spin-polarised): 38 s (1 k-point for the optics, 41 empty bands) and 2.8 min (59 empty bands, k·p interpolation between the k-points) on 4 vCPUs (AMD EPYC).", "Together these used 47 vCPU-minutes."]}}